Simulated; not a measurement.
{"formula": "BAsO4", "space_group": "I-4", "property": "Pockels effect", "method": {"name": "r²SCAN perturbation theory for χ⁽²⁾, the Raman tensors, the Born charges and the vibrations at Γ, in a clamped cell at 0 K and at low optical frequency", "program": "The DFT code, with our own scripts for combining those by Veithen, Gonze and Ghosez's formula", "known_error": "In our tests on ten bulk crystals with gaps over 1.5 eV in r²SCAN, a main entry was typically 16% from the measured one and 0.6 to 1.3 times it, but three or four times off against films of AlN and GaN, and other entries were rougher."}, "notes": ["r is in Voigt's notation, with x, y and z along a, b and c. Symmetry gives the entries that aren't listed, and all change sign in the inverted crystal.", "Each largest value is over all polarisations of the light and directions of the field. The field's sense, which isn't given, is the one that makes r positive, and its parts' signs follow that.", "A field E changes the refractive index n by −n³rE/2.", "The remaining notes are on the crystal's structure and ground state.", "The gap in r²SCAN is typically 20 to 30% too narrow, by our tests."], "structure": {"cell": {"a": 4.486, "c": 6.813}, "sites": [["B", "2a", 0, 0, 0], ["As", "2c", 0, 0.5, 0.25], ["O", "8g", 0.1579, 0.2246, 0.1175]], "relaxed_in": "r²SCAN", "starting_structure": "a measured one from the Crystallography Open Database"}, "values": {"largest_r_pm_per_V": 2.3, "largest_n3r_pm_per_V": 11.1, "largest_n3r_over_the_permittivity_along_the_field_pm_per_V": 2.03, "of_the_largest_r": {"light_polarised": "at θ = 61° from z and φ = 21° from x", "field": "at θ = 44° from z and φ = 23° from x", "electrons_part_pm_per_V": 1.61, "ions_part_pm_per_V": 0.69, "clamped_permittivity_along_the_field": 5.59, "vibrations_that_give_most": [{"frequency_cm-1": 369, "part_pm_per_V": 0.7, "kinetic_energy": "66% on O and 34% on As"}, {"frequency_cm-1": 216, "part_pm_per_V": 0.39, "kinetic_energy": "95% on O"}, {"frequency_cm-1": 902, "part_pm_per_V": -0.29, "kinetic_energy": "51% on O and 48% on B"}]}, "of_the_largest_n3r_over_the_permittivity": {"light_polarised": "at θ = 54° from z and φ = 22° from x", "field": "at θ = 60° from z and φ = 23° from x", "refractive_index": 1.69, "r_pm_per_V": 2.25, "electrons_part_pm_per_V": 1.63, "ions_part_pm_per_V": 0.63, "clamped_permittivity_along_the_field": 5.36, "vibrations_that_give_most": [{"frequency_cm-1": 216, "part_pm_per_V": 0.54, "kinetic_energy": "95% on O"}, {"frequency_cm-1": 369, "part_pm_per_V": 0.42, "kinetic_energy": "66% on O and 34% on As"}]}, "r_pm_per_V": {"r13": -1.6, "r63": -1.48, "r51": -1.32, "r41": -1.32}, "electrons_parts_pm_per_V": {"r13": -0.82, "r63": -1.21, "r51": -0.8, "r41": -1.19}, "ions_parts_pm_per_V": {"r13": -0.78, "r63": -0.27, "r51": -0.52, "r41": -0.12}, "refractive_indices_for_light_polarised": {"across c": 1.684, "along c": 1.7}}, "measured": ["Measured: refractive index 1.681 (at 589 nm, in the basal plane).", "Measured: refractive index 1.69 (at 589 nm, along c)."], "ground_state": {"method": "r²SCAN", "program": "dft", "energy_above_hull_meV_per_atom": 0, "magnetic_order": "none"}, "notes_on_the_results": {"notes": ["The electrons' response keeps r²SCAN's own gap, which is about 5.5 eV on its k-mesh, though a mesh can miss the band edges. The cell is clamped, as above its acoustic resonances, so the part that a piezoelectric strain adds is left out.", "The product n³r is largest for about the same light and field as r.", "The remaining notes are on the crystal's structure and ground state.", "An estimate puts this formula's other structure higher. It rests on a stored DFT result in the DFT code's r²SCAN+rVV10, shifted by a fit to the scale of the DFT code's r²SCAN. Only the shift depends on a structure that a learned potential relaxed."]}, "run_times": {"this_property": ["r²SCAN DFPT Raman tensors and χ⁽²⁾ with their ground state (6 atoms, 4×4×4 k-mesh, 4×4×4 k-mesh for the density and further k-points of its own for the field's response): 6 s on 16 vCPUs (AMD EPYC).", "r²SCAN DFPT Γ-point phonons, permittivity and Born charges with their ground state (6 atoms, 5×5×5 k-mesh, 5×5×5 k-mesh for the density and further k-points of its own for the field's response): 17 s on 4 vCPUs (AMD EPYC).", "Together these used 2.7 vCPU-minutes."]}}